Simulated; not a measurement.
{"formula": "Ag2Si2O5", "space_group": "Pbcn", "property": "orbital make-up of the electronic states", "method": {"name": "r²SCAN, with Löwdin's projections of the states", "program": "our DFT code", "known_error": "In our tests on 61 crystals, our DFT code and VASP agreed within 0.05 eV on a centre and 1 point on a share nine times in ten, but another choice of orbitals often changes a share by 10 to 60% of itself, and typically moves a centre by 0.1 eV, or by 0.3 for an early metal's d and 0.7 for a metal's p."}, "notes": ["Our DFT code projects the states on free atoms' orbitals, made orthogonal by Löwdin's method, and our own script averages over energy, so counts and shares are approximate.", "A shell's centre is the mean energy of the middle 80% of its filled states, over all its element's atoms, and its marks are the means around their 10% and 90% points. Its count includes its share of the bonds, so a formally empty shell has one too.", "What a shell has below the lowest energy that is counted, as in the 2s bands of N, O and F, is left out, so its count can be short.", "Energies are from the valence-band top, and states are counted down to −12 eV. A shell may have gaps between its marks, so its centre is a mean and needn't be a level. Weight in a distant band can pull a mark far out, and the centre too.", "The shares of the highest filled and the lowest empty state are means over any states that are degenerate with them. Those within 0.3 eV can differ, since a flatter band nearby can outweigh that state.", "The remaining notes are on the crystal's structure and ground state.", "A crystal with this formula and space group has been made, but this one began from another, predicted structure, and needn't have the same arrangement of atoms.", "r²SCAN puts Cu's and Ag's filled d levels too high, so such a compound's gap is typically 0.8 to 1.5 eV too narrow, and can close."], "caution": "Some of these results are doubtful; see the notes after them.", "values": {"filled_shells": {"Ag 4d": {"electrons_per_atom": 9.9, "centre_eV": -1.78, "lower_mark_eV": -3.6, "upper_mark_eV": -0.5}, "Si 3p": {"electrons_per_atom": 0.9, "centre_eV": -5.81, "lower_mark_eV": -8.3, "upper_mark_eV": -2.7}, "O 2p": {"electrons_per_atom": 5.2, "centre_eV": -3.98, "lower_mark_eV": -7.7, "upper_mark_eV": -1.1}}, "shares_within_0.3_eV_of_the_valence_band_top_percent": {"Ag 4d": 59, "O 2p": 37, "Si 3p": 1, "the rest": 3}, "shares_within_0.3_eV_of_the_conduction_band_bottom_percent": {"O 2p": 13, "Ag 4d": 7, "Si 3p": 1, "the rest": 79}, "shares_of_the_highest_filled_state_percent": {"Ag 4d": 54, "O 2p": 43, "Si 3p": 2, "the rest": 2}, "shares_of_the_lowest_empty_state_percent": {"O 2p": 10, "Ag 4d": 8, "the rest": 82}}, "structure": {"cell": {"a": 6.343, "b": 4.921, "c": 16.193}, "sites": [["Ag", "8d", 0.1172, 0.2708, 0.0385], ["Si", "8d", 0.1078, 0.265, 0.8381], ["O", "4c", 0, 0.7966, 0.25], ["O", "8d", 0.0445, 0.1962, 0.5859], ["O", "8d", 0.1749, 0.4142, 0.3432]], "relaxed_in": "r²SCAN", "starting_structure": "a calculated one from the Materials Project"}, "ground_state": {"method": "r²SCAN", "program": "our DFT code", "energy_above_hull_meV_per_atom": 40, "magnetic_order": "none"}, "notes_on_the_results": {"notes": ["The rest of the states lies in shells that aren't named, such as most elements' outer s, or in no orbital, as between the atoms. At the conduction-band bottom it is so large that the named shells are a poor description. Most metals' empty p shells aren't projected on, so their neighbours' counts and shares take in part of that weight."]}, "run_times": {"this_property": ["Our DFT code, r²SCAN single point with density of states (36 atoms, 60 k-points, 396-point k-mesh for the density of states): 2.3 min on 16 vCPUs (Intel Xeon)."]}}